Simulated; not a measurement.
{"formula": "Ba6Pd2Pt", "space_group": "Pnnm", "property": "orbital make-up of the electronic states", "method": {"name": "r²SCAN, with Löwdin's projections of the states", "program": "our DFT code", "known_error": "In our tests on 61 crystals, our DFT code and VASP agreed within 0.05 eV on a centre and 1 point on a share nine times in ten, but another choice of orbitals often changes a share by 10 to 60% of itself, and typically moves a centre by 0.1 eV, or by 0.3 for an early metal's d and 0.7 for a metal's p."}, "notes": ["Our DFT code projects the states on free atoms' orbitals, made orthogonal by Löwdin's method, and our own script averages over energy, so counts and shares are approximate.", "A shell's centre is the mean energy of the middle 80% of its filled states, over all its element's atoms, and its marks are the means around their 10% and 90% points. Its count includes its share of the bonds, so a formally empty shell has one too.", "Energies are from the Fermi level, and states are counted down to −12 eV, or −17 for Ba 5p. A shell may have gaps between its marks, so its centre is a mean and needn't be a level. Weight in a distant band can pull a mark far out, and the centre too.", "Densities of states are of both spins, and are converged to about 5%, except beside narrow peaks and in dips. Those at the Fermi level are averaged over about 0.1 eV, so beside a steep edge they take in its tail.", "The rest of the states lies in shells that aren't named, such as most elements' outer s, or in no orbital, as between the atoms. Most metals' empty p shells aren't projected on, so their neighbours' counts and shares take in part of that weight.", "The empty d shell of Ba is projected on for the shares, and not for the counts.", "The d shell of Ba is wide enough to take in part of the neighbours' states, so its weight at the Fermi level can be too high.", "These states are calculated without spin–orbit coupling, which would split Ba 5p and Pt 5d."], "values": {"filled_shells": {"Ba 5p": {"electrons_per_atom": 6.0, "centre_eV": -14.2, "lower_mark_eV": -14.4, "upper_mark_eV": -14.0}, "Pd 4d": {"electrons_per_atom": 9.7, "centre_eV": -2.75, "lower_mark_eV": -3.0, "upper_mark_eV": -2.6}, "Pt 5d": {"electrons_per_atom": 9.5, "centre_eV": -2.97, "lower_mark_eV": -3.1, "upper_mark_eV": -2.7}}, "states_at_the_fermi_level_per_eV_per_atom": 0.42, "mean_states_per_eV_per_atom_in_ranges_from_the_fermi_level": {"−1.5 to 0 eV": 0.47, "−0.3 to 0 eV": 0.59, "0 to 0.3 eV": 0.4, "0 to 1.5 eV": 1.18}, "shares_at_the_fermi_level_percent": {"Ba 5d": 66, "Pd 4d": 1, "Pt 5d": 1, "the rest": 31}, "states_at_the_fermi_level_per_eV_per_atom_of_its_element": {"Ba 5d": 0.42, "Pd 4d": 0.027, "Pt 5d": 0.033}}, "structure": {"cell": {"a": 7.557, "b": 7.941, "c": 13.466}, "sites": [["Ba", "4g", 0.2181, 0.1702, 0], ["Ba", "8h", 0.2399, 0.6676, 0.1649], ["Pd", "4e", 0, 0, 0.1767], ["Pt", "2c", 0, 0.5, 0]], "relaxed_in": "r²SCAN", "starting_structure": "a calculated one from the Alexandria database"}, "ground_state": {"method": "r²SCAN", "program": "our DFT code", "energy_above_hull_meV_per_atom": 5, "magnetic_order": "none"}, "notes_on_the_results": {"notes": ["Within 1.5 eV of the Fermi level the density of states, per eV and atom and averaged over about 0.1 eV, is highest (2.13) at +1.30 eV. Within 1.5 eV of the Fermi level it is lowest (0.027) at −1.20 eV."]}, "run_times": {"this_property": ["Our DFT code, r²SCAN single point with density of states, 2 runs (18 atoms, 75 k-points, 405-point k-mesh for the density of states): 64 s to 2.0 min each on 16 vCPUs (AMD EPYC).", "Of these, the runs added for the analysis of the shells (methods run: r²SCAN) used 17 vCPU-minutes.", "Of these, the runs added for the analysis of the Fermi level (methods run: r²SCAN) used 32 vCPU-minutes.", "A calculation may also rest on runs that weren't added for it."]}}